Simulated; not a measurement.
{"formula": "CaRh2P2", "space_group": "P3_221", "property": "Bader charges", "method": {"name": "r²SCAN, with Bader's analysis of the density", "program": "our DFT code", "known_error": "In our tests on over 100 crystals, our DFT code's and VASP's mean charges of an element differed by 0.01 e in the median, and by about 0.3 e at most, in perchlorates, where our DFT code's match a calculation with all the electrons."}, "notes": ["Sites are numbered by element in the order of the structure's list, and are given only where an element's atoms differ by 0.05 e or more.", "A Bader charge is not an oxidation state: in a salt it's usually smaller, and in an alloy it also counts how the atoms share the space.", "Our own script averages the atoms' charges, and gives any maximum of the density on a bond between two like atoms of a non-metal or metalloid to those atoms."], "caution": "The crystal's structure or ground state is in some doubt; see the notes after the results.", "structure": {"cell": {"a": 6.617, "c": 6.97}, "sites": [["Ca", "3a", 0.3965, 0, "2/3"], ["Rh", "3a", 0.8671, 0, "2/3"], ["Rh", "3b", 0.4781, 0, "1/6"], ["P", "6c", 0.1114, 0.7732, 0.0423]], "relaxed_in": "r²SCAN", "starting_structure": "a calculated one from the Open Quantum Materials Database"}, "values": {"mean_charges_e": {"Ca": 1.46, "Rh": -0.34, "P": -0.38}, "charges_of_unlike_sites_e": {"Rh1": -0.3, "Rh2": -0.38}, "mean_basin_volumes_Å3": {"Ca": 13.7, "Rh": 19.1, "P": 18.1}}, "ground_state": {"method": "r²SCAN", "program": "our DFT code", "energy_above_hull_meV_per_atom": 0, "magnetic_order": "none"}, "notes_on_the_results": {"notes": ["The remaining notes are on the crystal's structure and ground state.", "Learned potentials relaxed some other structures of this formula and put them higher, and DFT didn't calculate them, so one may still be lower.", "In r²SCAN, a gap as narrow as this crystal's is often half the real one, or less."]}, "run_times": {"this_property": ["Our DFT code, r²SCAN single point with Bader charges (15 atoms, 144 k-points): 71 s on 4 vCPUs (Intel Xeon)."]}}